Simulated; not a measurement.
{"step": "CH2CHC* → CHCHC* + H*", "face": "tetragonal MoSi₂(112)", "about": "Part of a network of reactions for the thermal atomic layer deposition of MoSi2 on itself. The slab was cut from the crystal at rev-vdW-DF2's lattice (a = 3.215, c = 7.867 Å), and is 8.3 Å thick, with its lowest 57% of atoms held and Si outermost. In rev-vdW-DF2 it had the lowest surface energy of 19 endings of 9 low-index faces that aren't polar, each in its smallest cell, at chemical potentials midway between those of the film's equilibria with its two neighbouring solids. In rev-vdW-DF2's tests of this slab with Cl, CO and an adatom, a finer k-mesh than the energies' moved an energy of adsorption by up to 0.02 eV (1.8%), a wider cell (where the site was the same) by 0.03 eV (2.3%), and more held layers by 0.09 eV (7.4%), where the percentages are of those energies' mean size. Its outer atoms shift off their symmetric places, in patterns that lie within 0.02 eV a cell of one another. The film is taken to be this form of the crystal, though it may grow in another, or be amorphous.", "method": "Plane-wave PAW DFT in our DFT code. rev-vdW-DF2 made the structures and vibrations, from starts that learned potentials proposed, and r²SCAN+rVV10, optB88-vdW and RPBE are single points on those structures. optB88-vdW is close kin to rev-vdW-DF2, so their agreement shows little, and RPBE has no dispersion, so it binds large fragments too weakly. A star marks what is adsorbed. Each fragment is alone in its cell on a clean face, where a film that grows is crowded and rough. Energies are electronic, with no zero-point energy unless they say so. The slab is Mo24Si60, with its lowest 48 atoms held, in a cell of 1.24 nm² by 25 Å, with a dipole correction. Its k-mesh is 2×2 shifted for structures and 3×3 for energies, which are extrapolated from a Gaussian smearing of 0.2 eV. Each energy had a search for lower electronic states. rev-vdW-DF2's also tested for a magnet, and the other methods have spin only where it found one. Wavenumbers are with the slab held still, so by the reduced mass the stretch of a bond to one of its atoms is too low, by up to about half where that atom is much the lighter. Reactants and products are each at their lowest found, and apart, from runs that aren't among those timed here. Atoms count as bonded within 1.22 times the sum of their covalent radii plus 0.1 Å, and hollows of different stacking aren't told apart.", "search": "The learned potential PET-MAD began 18 scans and 40 guesses with the bonds half made, and refined the lowest, which it also tried at 24 other places. Another learned potential climbed from 32 copies of the lowest tops. DFT tried 2 of the lowest paths, and a lower one may exist. Moves between sites and conformers are taken to be faster than the step. One calculator jumped between all these structures, which is the likely cause of any warning on its trajectory's energy.", "known_errors": ["Against 15 barriers of small molecules on Ru, Rh, Ir and NiAl, derived from measurements (three are those of functionals that match molecular beams, one of them RPBE), the mean absolute error was 0.41 eV (46% of the mean size) in rev-vdW-DF2, 0.50 (55%) in r²SCAN+rVV10, 0.35 (39%) in optB88-vdW and 0.16 (18%) in RPBE. On average rev-vdW-DF2 put the 7 from the gas 0.56 eV (77%) too low, the 5 splittings on the surface 0.29 eV (31%) too low and the 3 recombinations 0.28 eV (22%) too high. In rev-vdW-DF2, 29 differences between them of over 0.2 eV (0.87 on average) were 58% off, and 86% had the right sign. So rev-vdW-DF2 missed our pass mark (0.2 eV and 25%, with differences under 50% off and 85% right in sign). RPBE met it. Trends between faces are barely tested. No measured case had a halogen, a precursor or a large ligand, or was on Mo or a silicide.", "A random 162 steps were searched again on PET-MAD alone, about three times as hard and from another seed. In rev-vdW-DF2 its top was over 0.1 eV lower (about 14% of a typical barrier) in 24, and that much higher in 11. Only 10 of the lower ones were converged saddles that lead to the products, and those were at most 0.5 eV lower.", "As a test of the program alone, VASP made r²SCAN+rVV10 single points on the same structures for 1099 steps of smaller fragments without spin. Its barriers differed from our DFT code's by a mean 0.004 eV (0.6% of their mean size), and by at most 0.03."], "outcome": "The top is a saddle that was converged on DFT's forces, with a negative curvature along its mode. DFT relaxations from its two sides gave the structures before and after it. Those could stop at 0.05 eV/Å, so either may be a shelf and no true minimum.", "top_above_the_reactants_eV": {"rev-vdW-DF2": 1.52, "r²SCAN+rVV10": 1.71, "optB88-vdW": 1.55, "RPBE": 1.53, "range": "0.19 eV, 12% of their mean size (0.19 eV without RPBE)"}, "reaction_energy_eV": {"rev-vdW-DF2": 0.13, "r²SCAN+rVV10": 0.17, "optB88-vdW": 0.05, "RPBE": 0.05, "range": "0.12 eV, of values near zero (0.12 eV without RPBE)", "signs": "agree"}, "rates": {"about": "By transition-state theory, at kT/h over the highest in free energy of the top and the two sides, with no tunnelling, diffusion or count of equivalent paths. Where two fragments meet, a constant is per site, and is to be multiplied by both coverages. The adsorbate's atoms vibrate harmonically on a rigid slab, with imaginary modes and those under 50 cm⁻¹ raised to that, which understates the entropy of what is loosely bound.", "°C": [200, 300, 400], "forward": {"rev-vdW-DF2_zero_point_change_to_the_top_eV": -0.2, "rev-vdW-DF2_prefactor_over_the_top_at_300_°C_per_s": "1.0e+13", "log10_rate_constant_per_s": {"rev-vdW-DF2": [-1.1, 1.4, 3.2], "r²SCAN+rVV10": [-3.1, -0.2, 1.8], "optB88-vdW": [-1.4, 1.2, 3.0], "RPBE": [-1.2, 1.3, 3.1], "range": [2.0, 1.6, 1.4], "range_without_RPBE": [2.0, 1.6, 1.4]}}, "backward": {"rev-vdW-DF2_zero_point_change_to_the_top_eV": -0.09, "rev-vdW-DF2_prefactor_over_the_top_at_300_°C_per_s": "6.9e+12", "log10_rate_constant_per_s": {"rev-vdW-DF2": [-1.1, 1.4, 3.1], "r²SCAN+rVV10": [-2.7, 0.1, 2.0], "optB88-vdW": [-2.2, 0.5, 2.4], "RPBE": [-2.0, 0.6, 2.5], "range": [1.6, 1.3, 1.1], "range_without_RPBE": [1.6, 1.3, 1.1]}}}, "in_rev-vdW-DF2": {"apart": {"CH2CHC*": "C to 1 Mo and 2 Si; C to 1 Mo; C to 1 Si", "CHCHC*": "C to 1 Mo and 2 Si; C to 1 Si", "H*": "H to 1 Si"}, "along_the_path": {"before": {"eV_against_the_top_on_the_structures_mesh": -1.52, "parting_C4–H5_Å": 1.1, "bonded": "C to 1 Mo and 2 Si; C to 1 Mo; C to 1 Si"}, "top": {"eV_against_the_top_on_the_structures_mesh": 0.0, "parting_C4–H5_Å": 1.47, "bonded": "C to 1 Mo and 2 Si; C to 1 Si; H to 1 Si"}, "after": {"eV_against_the_top_on_the_structures_mesh": -0.72, "parting_C4–H5_Å": 2.85, "bonded": "C to 1 Mo and 2 Si; C to 1 Si; H to 1 Si"}}, "at_the_top": {"bonds_to_the_slab_Å": {"C1–Si(s)": [1.89, 1.9], "C1–Mo(s)": [2.24], "C4–Si(s)": [1.93], "H5–Si(s)": [1.85]}, "own_bonds_Å": {"C1–C2": 1.46, "C2–H3": 1.1, "C2–C4": 1.4, "C4–H6": 1.1}, "bader_charge_e": -2.21, "bader_charges_e": {"C1": -1.54, "C2": 0.01, "H3": 0.04, "C4": -0.68, "H5": -0.07, "H6": 0.04}, "work_function_eV": {"clean": 4.58, "with_it": 4.32}, "d_band_centre_of_the_bonded_atoms_when_clean_eV": -0.28, "largest_move_of_a_slab_atom_Å": 0.51, "wavenumbers_cm-1": "1146i 189 303 352 394 470 558 617 704 815 952 1014 1056 1142 1262 1363 2989 3017", "structure_Å": "C1 0.00 0.00 0.65; C2 -0.79 -0.53 1.76; H3 -0.82 0.04 2.70; C4 -1.60 -1.66 1.65; H5 -2.72 -1.39 0.74; H6 -2.13 -1.99 2.55; Mo(s) 0.10 -1.20 -1.24; Si(s) -0.87 1.28 -0.44; Si(s) 1.82 0.27 0.18; Si(s) -1.33 -2.77 0.10; Si(s) -4.00 -2.02 -0.44"}}, "run_times": ["a search for a fragment's poses with the learned potential PET-MAD (90 atoms): 675 s on 16 vCPUs (AMD EPYC).", "a search for a step's saddles with the learned potential PET-MAD (90 atoms): 1,849 s on 16 vCPUs (AMD EPYC).", "rev-vdW-DF2 search for a saddle and its ends in our DFT code, with the learned potential PET-MAD choosing the steps (90 atoms): 760 s on 16 vCPUs (AMD EPYC).", "rev-vdW-DF2 relaxation of a slab in our DFT code (84 atoms): 23 s on 16 vCPUs (AMD EPYC).", "rev-vdW-DF2 single point on a slab in our DFT code, with a search for lower electronic states, 3 runs (84 to 90 atoms): 16 to 283 s each on 16 vCPUs (AMD EPYC).", "r²SCAN+rVV10 single point on a slab in our DFT code, with a search for lower electronic states, 2 runs (84 to 90 atoms): 92 to 188 s each on 16 vCPUs (AMD EPYC).", "optB88-vdW single point on a slab in our DFT code, with a search for lower electronic states, 2 runs (84 to 90 atoms): 29 to 66 s each on 16 vCPUs (AMD EPYC).", "RPBE single point on a slab in our DFT code, with a search for lower electronic states, 2 runs (84 to 90 atoms): 41 to 49 s each on 16 vCPUs (AMD EPYC).", "searches for saddles and their ends with a learned potential, and not DFT (90 atoms): 8 s on one shared H100.", "rev-vdW-DF2 force constants of an adsorbate by finite differences in our DFT code (90 atoms): 615 s on 16 vCPUs (AMD EPYC)."]}